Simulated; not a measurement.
{"formula": "YCu5Al", "space_group": "Pnma", "property": "orbital make-up of the electronic states", "method": {"name": "r²SCAN, with Löwdin's projections of the states", "program": "our DFT code", "known_error": "In our tests on 61 crystals, our DFT code and VASP agreed within 0.05 eV on a centre and 1 point on a share nine times in ten, but another choice of orbitals often changes a share by 10 to 60% of itself, and typically moves a centre by 0.1 eV, or by 0.3 for an early metal's d and 0.7 for a metal's p."}, "notes": ["Our DFT code projects the states on free atoms' orbitals, made orthogonal by Löwdin's method, and our own script averages over energy, so counts and shares are approximate.", "A shell's centre is the mean energy of the middle 80% of its filled states, over all its element's atoms, and its marks are the means around their 10% and 90% points. Its count includes its share of the bonds, so a formally empty shell has one too.", "Energies are from the Fermi level, and states are counted down to −12 eV, or −17 for Y 4d and Al 3p. A shell may have gaps between its marks, so its centre is a mean and needn't be a level. Weight in a distant band can pull a mark far out, and the centre too.", "Densities of states are of both spins, and are converged to about 5%, except beside narrow peaks and in dips. Those at the Fermi level are averaged over about 0.1 eV, so beside a steep edge they take in its tail.", "The rest of the states lies in shells that aren't named, such as most elements' outer s, or in no orbital, as between the atoms. Most metals' empty p shells aren't projected on, so their neighbours' counts and shares take in part of that weight.", "The d shell of Y is wide enough to take in part of the neighbours' states, so its weight in the filled states and at the Fermi level can be too high."], "values": {"filled_shells": {"Y 4d": {"electrons_per_atom": 2.4, "centre_eV": -2.82, "lower_mark_eV": -5.9, "upper_mark_eV": -0.3}, "Cu 3d": {"electrons_per_atom": 9.7, "centre_eV": -3.25, "lower_mark_eV": -4.5, "upper_mark_eV": -2.1}, "Al 3p": {"electrons_per_atom": 2.8, "centre_eV": -3.03, "lower_mark_eV": -6.1, "upper_mark_eV": -0.4}}, "states_at_the_fermi_level_per_eV_per_atom": 0.46, "mean_states_per_eV_per_atom_in_ranges_from_the_fermi_level": {"−1.5 to 0 eV": 0.44, "−0.3 to 0 eV": 0.45, "0 to 0.3 eV": 0.44, "0 to 1.5 eV": 0.34}, "shares_at_the_fermi_level_percent": {"Y 4d": 25, "Al 3p": 23, "Cu 3d": 20, "the rest": 32}, "states_at_the_fermi_level_per_eV_per_atom_of_its_element": {"Y 4d": 0.81, "Cu 3d": 0.13, "Al 3p": 0.74}}, "structure": {"cell": {"a": 8.01, "b": 4.928, "c": 10.181}, "sites": [["Y", "4c", 0.2432, 0.25, 0.058], ["Cu", "4c", 0.0937, 0.25, 0.5159], ["Cu", "4c", 0.1825, 0.25, 0.7525], ["Cu", "4c", 0.4389, 0.25, 0.5921], ["Cu", "8d", 0.0658, 0.0054, 0.3065], ["Al", "4c", 0.3539, 0.25, 0.3562]], "relaxed_in": "r²SCAN", "starting_structure": "a calculated one from the Alexandria database"}, "ground_state": {"method": "r²SCAN", "program": "our DFT code", "energy_above_hull_meV_per_atom": 7, "magnetic_order": "none"}, "notes_on_the_results": {"notes": ["Within 1.5 eV of the Fermi level the density of states, per eV and atom and averaged over about 0.1 eV, is highest (0.47) at −0.05 eV. Within 1.5 eV of the Fermi level it is lowest (0.25) at +1.05 eV."]}, "run_times": {"this_property": ["Our DFT code, r²SCAN single point with density of states (28 atoms, 140 k-points, 728-point k-mesh for the density of states): 4.0 min on 16 vCPUs (Intel Xeon)."]}}